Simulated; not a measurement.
{"formula": "Sr2PdTiO6", "space_group": "I4/m", "property": "effective masses", "method": {"name": "r²SCAN without spin–orbit coupling or phonons, as the bare bands' conductivity masses, averaged over each edge's carriers at 300 K", "program": "The DFT code and BoltzTraP2 26.3.1"}, "notes": ["A carrier's mass is the harmonic mean over directions.", "The distance to the next band is the least at one k-point, among the states within 0.1 eV of the edge.", "Coordinates of k are in the reciprocal axes of the conventional cell."], "caution": "Some of these results are doubtful; see the notes after them.", "values": {"electron_mass_mₑ": 0.38, "electron_masses_by_direction_mₑ": {"in the ab plane": 0.26, "along c": 4.5}, "electron_density_of_states_mass_mₑ": 1.7, "effective_density_of_conduction_states_at_300_K_per_cm3": 5.5e+19, "conduction_bottom_at": "Γ", "distance_to_the_next_conduction_band_eV": 0.08, "hole_mass_mₑ": 2.7, "hole_masses_by_direction_mₑ": {"in the ab plane": 3.7, "along c": 1.8}, "hole_density_of_states_mass_mₑ": 9.3, "effective_density_of_valence_states_at_300_K_per_cm3": 7.1e+20, "valence_top_at": "zone-boundary point k = (0, 0, 1)", "distance_to_the_next_valence_band_eV": 0.0}, "structure": {"cell": {"a": 5.511, "c": 7.886}, "sites": [["Sr", "4d", 0, 0.5, 0.25], ["Pd", "2a", 0, 0, 0], ["Ti", "2b", 0, 0, 0.5], ["O", "4e", 0, 0, 0.2524], ["O", "8h", 0.2202, 0.2856, 0]], "relaxed_in": "r²SCAN", "starting_structure": "a calculated one, made by putting other elements into a structure from the Materials Project or the Crystallography Open Database and relaxing it with the learned potential PET-OMat"}, "ground_state": {"method": "r²SCAN", "program": "dft", "energy_above_hull_meV_per_atom": 4, "magnetic_order": "none"}, "notes_on_the_results": {"notes": ["Two bands meet at the valence top.", "HSE06 puts the valence top at zone-boundary point k = (0.5, 0.5, 0), so the holes' masses may differ from these.", "The gap of these bands, 1.04 eV, is well under HSE06's with spin–orbit coupling, 2.27, so a light band's mass is probably too light.", "The remaining notes are on the crystal's structure and ground state.", "In our tests on compounds of Rh, Ir, Pd, Pt or Au with oxygen or a halogen, so narrow a gap in r²SCAN was typically 45 to 65% narrower than HSE06's, which may itself be too wide."], "on_the_method": {"known_error": "These bands' gap is far from HSE06's, which our tests don't cover, and a light band's mass can then be off by a factor of two or more."}}, "run_times": {"this_property": ["r²SCAN single point with band energies, 2 runs (10 atoms, 4×4×4 k-mesh): 11 s (bands at 159 k-points) and 13 s (bands at 67 k-points) on 4 vCPUs (AMD EPYC).", "r²SCAN single point with band energies, 4 runs (10 atoms, 4×4×4 k-mesh): from 7 s (bands at 252 k-points) to 13 s (bands at 320 k-points) on 16 vCPUs (AMD EPYC), summing to 39 s.", "BoltzTraP2, band interpolation and Boltzmann transport (10 atoms, 5 bands, 734 irreducible k-points): 41 s on 4 vCPUs (AMD EPYC).", "Together these used 15 vCPU-minutes."]}}